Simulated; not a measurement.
{"material": "amorphous Hf₀.₉La₀.₁O₁.₉₅ on Si₃Ge", "family": "amorphous insulators on silicon, germanium and other cubic channels", "design": {"channel": "Si3Ge", "host": "Hf", "guest": "La", "share": 0.1, "nitrogen": 0}, "what": "one cell of amorphous Hf₀.₉La₀.₁O₁.₉₅", "formula": "Hf32La4O70", "method": "Quenched from the melt with the learned potential PET-MAD, which also gave the vibrations, and relaxed with its cell in r²SCAN (our DFT code). The gap with vibrations is from one snapshot, so its difference from the gap at rest is noisy. A gap is at Γ. It passes over one filled level for every 20 anions, and up to as many empty ones that are spread over fewer than ten atoms. The optical permittivity is from r²SCAN in VASP.", "check_against_measurements": {"summary": "This method failed its check, against internal photoemission from one group on 12 channels and photoemission from seven groups on silicon. Between channels, a change in the insulator's conduction edge over the channel's valence edge was 0.68 eV off (root mean square), where 0.5 was allowed and predicting no change gives 0.70. A change of insulator was 0.69 eV off for electrons, against 0.64, and 0.87 for holes, against 0.92. Without silica, both were about twice as far off as predicting no change. Against internal photoemission, the conduction edges of insulators other than silica lay 0.5 eV too low on silicon, on average, and 0.5 eV too high on germanium. Barriers for holes were 0.7 eV too high on average, and Al₂O₃'s and HfO₂'s on silicon 0.9 to 2.3 eV too high. Nine of the alloy channels weren't compared, SiGe among them. The channel's gap, which the barrier for electrons subtracts, is unchecked, as are the density, the permittivity and the bonds.", "properties": {}}, "caveats": ["By our own rule, a cell is partly crystallised if its cations' strongest Bragg peak is over half a perfect crystal's. Glassy ones have 0.15 to 0.4 of it, and some lie between.", "The hybrid's gaps of these glasses can miss those of real films by about 2 eV either way. Silica's is 9.9 eV against a measured 8.9 (Afanas'ev and Stesmans, 2000)."], "quench_ps": 13.8, "partly_crystallised": false, "density_g_cm3": 8.746, "optical_permittivity_zz": 4.261, "gap_ev": {"r2scan": 4.603, "hse06": 5.749, "dielectric_dependent_pbe0": 6.36, "dielectric_dependent_pbe0_with_vibrations": 5.983}, "cations": {"Hf": {"anions_around": 6.375, "median_bond_angstrom": 2.102}, "La": {"anions_around": 7.5, "median_bond_angstrom": 2.499}}, "largest_force_left_ev_angstrom": 0.026, "structure_from_learned_potential": {"lattice_angstrom": [[11.201, 0.0, 0.0], [0.0, 11.201, 0.0], [0.0, 0.0, 11.201]], "sites_fractional": [["O", 0.4839, 0.0216, 0.3915], ["O", 0.4429, 0.9972, 0.0621], ["O", 0.9235, 0.8275, 0.7036], ["O", 0.5055, 0.0249, 0.7043], ["O", 0.9188, 0.6831, 0.1692], ["O", 0.4533, 0.8487, 0.5512], ["La", 0.987, 0.1496, 0.9706], ["La", 0.3335, 0.9492, 0.2366], ["Hf", 0.8468, 0.8663, 0.5354], ["O", 0.6403, 0.338, 0.383], ["Hf", 0.8442, 0.549, 0.4774], ["O", 0.078, 0.188, 0.6056], ["O", 0.6807, 0.8623, 0.1634], ["Hf", 0.1097, 0.4718, 0.9797], ["Hf", 0.693, 0.2491, 0.8701], ["O", 0.205, 0.8564, 0.0404], ["Hf", 0.5749, 0.7276, 0.1201], ["O", 0.0738, 0.6661, 0.9435], ["O", 0.1938, 0.0935, 0.0751], ["O", 0.4695, 0.5459, 0.156], ["Hf", 0.9023, 0.1525, 0.6076], ["Hf", 0.2725, 0.0001, 0.9421], ["Hf", 0.5373, 0.6872, 0.527], ["O", 0.5816, 0.8027, 0.9568], ["O", 0.4211, 0.1209, 0.8979], ["O", 0.7673, 0.0154, 0.6191], ["Hf", 0.0454, 0.6786, 0.7507], ["O", 0.671, 0.8432, 0.7707], ["O", 0.8871, 0.1755, 0.4278], ["O", 0.2479, 0.4192, 0.6216], ["Hf", 0.7818, 0.4697, 0.0305], ["O", 0.3745, 0.3921, 0.8322], ["O", 0.1432, 0.4255, 0.1657], ["O", 0.9517, 0.0509, 0.7677], ["La", 0.7941, 0.2628, 0.2521], ["O", 0.1143, 0.294, 0.9849], ["Hf", 0.1897, 0.1372, 0.4798], ["O", 0.5944, 0.1752, 0.5194], ["O", 0.8002, 0.3989, 0.5843], ["Hf", 0.4961, 0.2021, 0.3614], ["O", 0.6525, 0.5967, 0.0082], ["O", 0.5928, 0.1817, 0.2063], ["O", 0.374, 0.8658, 0.8624], ["Hf", 0.6433, 0.6725, 0.8382], ["Hf", 0.5772, 0.9869, 0.548], ["Hf", 0.6232, 0.3502, 0.5676], ["Hf", 0.534, 0.9572, 0.8711], ["O", 0.8517, 0.26, 0.7597], ["O", 0.9198, 0.4646, 0.3464], ["O", 0.9177, 0.8918, 0.9611], ["Hf", 0.8077, 0.7947, 0.26], ["O", 0.1777, 0.2824, 0.361], ["Hf", 0.3708, 0.5257, 0.7073], ["Hf", 0.2777, 0.8053, 0.5304], ["O", 0.1425, 0.8381, 0.8202], ["O", 0.8753, 0.719, 0.4262], ["O", 0.3484, 0.2155, 0.4985], ["O", 0.9541, 0.4866, 0.0735], ["O", 0.9466, 0.5774, 0.6221], ["O", 0.3574, 0.1643, 0.234], ["O", 0.9664, 0.905, 0.2038], ["O", 0.343, 0.319, 0.0742], ["Hf", 0.5785, 0.4973, 0.3031], ["Hf", 0.3168, 0.638, 0.2506], ["O", 0.705, 0.434, 0.1824], ["O", 0.6627, 0.5506, 0.4709], ["O", 0.6993, 0.0618, 0.8891], ["O", 0.4606, 0.6266, 0.3713], ["O", 0.1194, 0.7746, 0.606], ["O", 0.2231, 0.6216, 0.7727], ["Hf", 0.2735, 0.718, 0.9167], ["La", 0.3727, 0.2155, 0.7201], ["O", 0.4634, 0.4245, 0.5715], ["O", 0.8211, 0.6269, 0.8162], ["O", 0.1466, 0.6825, 0.1851], ["O", 0.0268, 0.476, 0.8179], ["O", 0.9852, 0.1671, 0.1945], ["O", 0.5891, 0.2763, 0.7295], ["Hf", 0.0325, 0.7954, 0.0718], ["O", 0.5647, 0.6098, 0.688], ["O", 0.4022, 0.7655, 0.1515], ["Hf", 0.2898, 0.4035, 0.451], ["O", 0.8195, 0.944, 0.3713], ["Hf", 0.4653, 0.1811, 0.0777], ["O", 0.6772, 0.6574, 0.2592], ["O", 0.1518, 0.034, 0.3398], ["O", 0.5614, 0.3137, 0.9875], ["O", 0.9906, 0.9878, 0.5279], ["O", 0.2708, 0.5551, 0.0155], ["Hf", 0.8684, 0.4561, 0.7465], ["Hf", 0.0417, 0.5469, 0.241], ["Hf", 0.4327, 0.4594, 0.9913], ["Hf", 0.9736, 0.0388, 0.3243], ["O", 0.4401, 0.6151, 0.8799], ["Hf", 0.8213, 0.9321, 0.8195], ["O", 0.2015, 0.537, 0.362], ["O", 0.2768, 0.7845, 0.3584], ["O", 0.3569, 0.6512, 0.5755], ["O", 0.7271, 0.4316, 0.8586], ["O", 0.427, 0.3823, 0.3321], ["O", 0.8126, 0.2815, 0.0187], ["Hf", 0.0969, 0.9559, 0.6948], ["O", 0.6697, 0.8195, 0.5178], ["Hf", 0.1969, 0.2509, 0.1721], ["O", 0.2388, 0.985, 0.5782], ["O", 0.1895, 0.0759, 0.8074]]}, "structure_after_r2scan": {"lattice_angstrom": [[10.839, -0.131, -0.184], [-0.131, 11.214, -0.062], [-0.184, -0.062, 11.545]], "sites_fractional": [["O", 0.4776, 0.0216, 0.3912], ["O", 0.4171, 0.0191, 0.0399], ["O", 0.9178, 0.8225, 0.6951], ["O", 0.5056, 0.027, 0.7033], ["O", 0.9133, 0.6766, 0.173], ["O", 0.4527, 0.8457, 0.5531], ["La", 0.9565, 0.1318, 0.9896], ["La", 0.3294, 0.9531, 0.2328], ["Hf", 0.8499, 0.866, 0.5316], ["O", 0.638, 0.3424, 0.3877], ["Hf", 0.8556, 0.5506, 0.4846], ["O", 0.0945, 0.1808, 0.6178], ["O", 0.6858, 0.8644, 0.1657], ["Hf", 0.0952, 0.4606, 0.9861], ["Hf", 0.6783, 0.2408, 0.8606], ["O", 0.2019, 0.8419, 0.0458], ["Hf", 0.5775, 0.7283, 0.1135], ["O", 0.0645, 0.6639, 0.9368], ["O", 0.1741, 0.0822, 0.0751], ["O", 0.4623, 0.5496, 0.1581], ["Hf", 0.9074, 0.1498, 0.6133], ["Hf", 0.253, 0.9838, 0.9487], ["Hf", 0.5344, 0.681, 0.5316], ["O", 0.6004, 0.8114, 0.9593], ["O", 0.5146, 0.1477, 0.9007], ["O", 0.7686, 0.0131, 0.6149], ["Hf", 0.0365, 0.6897, 0.7536], ["O", 0.6619, 0.8439, 0.7666], ["O", 0.9038, 0.1735, 0.4344], ["O", 0.2464, 0.4137, 0.6148], ["Hf", 0.7573, 0.4472, 0.0343], ["O", 0.381, 0.4006, 0.8274], ["O", 0.1433, 0.4212, 0.1676], ["O", 0.9625, 0.0478, 0.7665], ["La", 0.8043, 0.2734, 0.2733], ["O", 0.0972, 0.2835, 0.9987], ["Hf", 0.1907, 0.1427, 0.4794], ["O", 0.6027, 0.1749, 0.5156], ["O", 0.7998, 0.4035, 0.5844], ["Hf", 0.4963, 0.2017, 0.3598], ["O", 0.6458, 0.5908, 0.0046], ["O", 0.5987, 0.1836, 0.2125], ["O", 0.3768, 0.8651, 0.8709], ["Hf", 0.6413, 0.6752, 0.8406], ["Hf", 0.5757, 0.9886, 0.5498], ["Hf", 0.6193, 0.3535, 0.565], ["Hf", 0.5394, 0.9604, 0.8651], ["O", 0.8399, 0.2539, 0.7486], ["O", 0.9215, 0.4627, 0.3547], ["O", 0.9181, 0.8852, 0.9579], ["Hf", 0.809, 0.7905, 0.2644], ["O", 0.1777, 0.2804, 0.3593], ["Hf", 0.3596, 0.529, 0.7012], ["Hf", 0.2743, 0.8102, 0.5222], ["O", 0.1407, 0.8545, 0.8298], ["O", 0.8852, 0.7184, 0.4293], ["O", 0.3556, 0.2231, 0.5007], ["O", 0.9387, 0.4776, 0.078], ["O", 0.9588, 0.5742, 0.6308], ["O", 0.3582, 0.1658, 0.2258], ["O", 0.9688, 0.9, 0.2019], ["O", 0.3426, 0.3141, 0.0622], ["Hf", 0.5768, 0.5002, 0.3053], ["Hf", 0.3167, 0.6432, 0.2517], ["O", 0.7027, 0.4352, 0.194], ["O", 0.6702, 0.5603, 0.4702], ["O", 0.7284, 0.059, 0.8788], ["O", 0.4563, 0.6245, 0.3756], ["O", 0.126, 0.7888, 0.6183], ["O", 0.218, 0.6276, 0.7691], ["Hf", 0.2716, 0.7125, 0.9168], ["La", 0.3665, 0.2166, 0.7238], ["O", 0.4645, 0.4465, 0.5555], ["O", 0.8207, 0.6296, 0.8079], ["O", 0.1447, 0.6698, 0.1749], ["O", 0.0252, 0.4514, 0.8254], ["O", 0.9747, 0.1624, 0.2004], ["O", 0.5785, 0.2863, 0.7184], ["Hf", 0.0236, 0.7831, 0.0717], ["O", 0.5547, 0.612, 0.6938], ["O", 0.4078, 0.7722, 0.1572], ["Hf", 0.2923, 0.4096, 0.4459], ["O", 0.8214, 0.9402, 0.3713], ["Hf", 0.4786, 0.1939, 0.0764], ["O", 0.6713, 0.6603, 0.2572], ["O", 0.1558, 0.0306, 0.3448], ["O", 0.5735, 0.3428, 0.0022], ["O", 0.9969, 0.9874, 0.5331], ["O", 0.2628, 0.5476, 0.0034], ["Hf", 0.8656, 0.4509, 0.7488], ["Hf", 0.037, 0.5403, 0.2397], ["Hf", 0.4332, 0.468, 0.9885], ["Hf", 0.9745, 0.0344, 0.3221], ["O", 0.4404, 0.6263, 0.8882], ["Hf", 0.8272, 0.9249, 0.8122], ["O", 0.1975, 0.5399, 0.3586], ["O", 0.2711, 0.7892, 0.3526], ["O", 0.3435, 0.6524, 0.5703], ["O", 0.7284, 0.4249, 0.8576], ["O", 0.4218, 0.3796, 0.325], ["O", 0.7976, 0.2658, 0.0166], ["Hf", 0.1137, 0.9662, 0.6916], ["O", 0.6679, 0.8184, 0.515], ["Hf", 0.1953, 0.248, 0.1652], ["O", 0.2507, 0.9922, 0.5728], ["O", 0.2256, 0.0776, 0.8059]]}, "run_times": ["r²SCAN and HSE06 on the channel's crystal in our DFT code (8 atoms): 120 s on 16 vCPUs (Intel Xeon).", "melt, quench and vibrations of the glass with PET-MAD, 6 runs (106 atoms): 1,339 to 1,938 s each on 4 vCPUs (AMD EPYC).", "r²SCAN relaxation of the glass in our DFT code, 6 runs (106 atoms): 173 to 441 s each on 16 vCPUs (AMD EPYC, Intel Xeon).", "levels of the glass in our DFT code, once with HSE06 and twice with dielectric-dependent PBE0, 6 runs (106 atoms): 516 to 2,639 s each on 16 vCPUs (AMD EPYC, Intel Xeon).", "melt and quench of the insulator on the channel with PET-MAD, 10 runs (216 atoms): 539 to 1,127 s each on 16 vCPUs (AMD EPYC, Intel Xeon).", "r²SCAN relaxation of the stack in our DFT code, 10 runs (216 atoms): 195 to 488 s each on 16 vCPUs (AMD EPYC, Intel Xeon)."]}